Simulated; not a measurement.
{"formula": "RbLiCrO4", "space_group": "P6_3", "property": "Bader charges", "method": {"name": "r²SCAN, with Bader's analysis of the density", "program": "our DFT code", "known_error": "In our tests on over 100 crystals, our DFT code's and VASP's mean charges of an element differed by 0.01 e in the median, and by about 0.3 e at most, in perchlorates, where our DFT code's match a calculation with all the electrons."}, "notes": ["A Bader charge is not an oxidation state: in a salt it's usually smaller, and in an alloy it also counts how the atoms share the space.", "Our own script averages the atoms' charges, and gives any maximum of the density on a bond between two like atoms of a non-metal or metalloid to those atoms.", "The remaining notes are on the crystal's structure and ground state.", "In a chromate or an alkali metal's vanadate, the gap in r²SCAN can be too wide, as four were by 15 to 23% in our tests."], "values": {"mean_charges_e": {"Rb": 0.9, "Li": 0.9, "Cr": 2.19, "O": -1.0}, "mean_basin_volumes_Å3": {"Rb": 26.0, "Li": 3.1, "Cr": 7.2, "O": 18.3}}, "structure": {"cell": {"a": 5.363, "c": 9.194}, "sites": [["Rb", "2a", 0, 0, 0], ["Li", "2b", "1/3", "2/3", 0.1846], ["Cr", "2b", "1/3", "2/3", 0.7965], ["O", "2b", "1/3", "2/3", 0.9751], ["O", "6c", 0.0371, 0.384, 0.7396]], "relaxed_in": "r²SCAN", "starting_structure": "a calculated one from the Materials Project"}, "ground_state": {"method": "r²SCAN", "program": "our DFT code", "energy_above_hull_meV_per_atom": 0, "magnetic_order": "none"}, "notes_on_the_results": {"notes": ["The basins leave out 4% of the cell, where the density is under 0.001 electrons per bohr³."]}, "run_times": {"this_property": ["Our DFT code, r²SCAN single point with Bader charges (14 atoms, 196 k-points): 19 s on 4 vCPUs (AMD EPYC)."]}}